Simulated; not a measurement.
{"formula": "MnFe5Pt6", "space_group": "Cmmm", "property": "orbital make-up of the electronic states", "method": {"name": "r²SCAN, with Löwdin's projections of the states", "program": "our DFT code", "known_error": "In our tests on 61 crystals, our DFT code and VASP agreed within 0.05 eV on a centre and 1 point on a share nine times in ten, but another choice of orbitals often changes a share by 10 to 60% of itself, and typically moves a centre by 0.1 eV, or by 0.3 for an early metal's d and 0.7 for a metal's p."}, "notes": ["Our DFT code projects the states on free atoms' orbitals, made orthogonal by Löwdin's method, and our own script averages over energy, so counts and shares are approximate.", "A shell's centre is the mean energy of the middle 80% of its filled states, over all its element's atoms, and its marks are the means around their 10% and 90% points. Its count includes its share of the bonds, so a formally empty shell has one too.", "Energies are from the Fermi level, and states are counted down to −12 eV. A shell may have gaps between its marks, so its centre is a mean and needn't be a level. Weight in a distant band can pull a mark far out, and the centre too.", "Densities of states are of both spins, and are converged to about 5%, except beside narrow peaks and in dips. Those at the Fermi level are averaged over about 0.1 eV, so beside a steep edge they take in its tail.", "The rest of the states lies in shells that aren't named, such as most elements' outer s, or in no orbital, as between the atoms. Most metals' empty p shells aren't projected on, so their neighbours' counts and shares take in part of that weight.", "These states are calculated without spin–orbit coupling, which would split Pt 5d.", "The remaining notes are on the crystal's structure and ground state.", "r²SCAN puts the magnetic metals Cr, Fe and Co too low in energy beside many of their compounds, so one that has been made can seem unstable, most of all where that element is among its competing phases.", "r²SCAN can give a metal moments that are too large, or that the real one lacks, and can choose the wrong order."], "caution": "The crystal's structure or ground state is in some doubt; see the notes after the results.", "structure": {"cell": {"a": 3.926, "b": 11.77, "c": 7.29}, "sites": [["Mn", "2a", 0, 0, 0], ["Fe", "2d", 0, 0, 0.5], ["Fe", "4i", 0, 0.3273, 0], ["Fe", "4j", 0, 0.334, 0.5], ["Pt", "4l", 0, 0.5, 0.251], ["Pt", "8n", 0, 0.1668, 0.2531]], "relaxed_in": "r²SCAN", "starting_structure": "a calculated one from the Alexandria database"}, "values": {"filled_shells": {"Mn 3d": {"electrons_per_atom": 5.5, "centre_eV": -3.19, "lower_mark_eV": -5.5, "upper_mark_eV": -1.4}, "Fe 3d": {"electrons_per_atom": 6.5, "centre_eV": -3.67, "lower_mark_eV": -5.9, "upper_mark_eV": -1.0}, "Pt 5d": {"electrons_per_atom": 9.0, "centre_eV": -4.02, "lower_mark_eV": -6.2, "upper_mark_eV": -1.7}}, "states_at_the_fermi_level_per_eV_per_atom": 0.5, "mean_states_per_eV_per_atom_in_ranges_from_the_fermi_level": {"−1.5 to 0 eV": 0.6, "−0.3 to 0 eV": 0.48, "0 to 0.3 eV": 0.57, "0 to 1.5 eV": 1.03}, "shares_at_the_fermi_level_percent": {"Fe 3d": 55, "Pt 5d": 25, "Mn 3d": 3, "the rest": 17}, "states_at_the_fermi_level_per_eV_per_atom_of_its_element": {"Mn 3d": 0.2, "Fe 3d": 0.65, "Pt 5d": 0.25}}, "ground_state": {"method": "r²SCAN", "program": "our DFT code", "energy_above_hull_meV_per_atom": 21, "magnetic_order": "antiferromagnetic"}, "notes_on_the_results": {"notes": ["Within 1.5 eV of the Fermi level the density of states, per eV and atom and averaged over about 0.1 eV, is highest (1.35) at +0.85 eV. Within 1.5 eV of the Fermi level it is lowest (0.47) at −0.15 eV.", "The remaining notes are on the crystal's structure and ground state.", "In its magnetic order, a distortion strains the crystal by up to 0.9% and shifts atoms by up to 0.07 Å, which is averaged out in the structure that is given."]}, "run_times": {"this_property": ["Our DFT code, r²SCAN single point with density of states (24 atoms, 150 k-points, 891-point k-mesh for the density of states, spin-polarised): 8.0 min on 16 vCPUs (Intel Xeon)."]}}